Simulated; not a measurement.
{"formula": "Ca5Pd4Zn", "space_group": "P4/mmm", "property": "plasma frequency and Fermi velocity", "method": {"name": "r²SCAN", "program": "The DFT code and BoltzTraP2 26.3.1", "known_error": "In our tests on 28 metals, its plasma frequencies missed the measured ones by 13% in the median and were mostly too high, most of all in the magnets Fe and FeSn, at 1.7 and 2.6 times the measured."}, "notes": ["BoltzTraP2 interpolated the bands from 1600 irreducible k-points. The sums over the Fermi surface are at 300 K, without spin–orbit coupling. The plasma frequency is Drude's, unscreened. All electrons are taken to have one mean free path λ, which isn't calculated. Correlations that make electrons heavier are left out."], "values": {"plasma_frequency_eV": 4.5, "rms_fermi_velocity_1e5_m_per_s": 8.3, "resistivity_times_mean_free_path_1e-16_ohm_m2": 21.7, "lowest_plasma_frequency_eV": 3.92, "highest_plasma_frequency_eV": 4.77, "resistivity_times_mean_free_path_along_best_axis_1e-16_ohm_m2": 19.2, "resistivity_times_mean_free_path_along_worst_axis_1e-16_ohm_m2": 29.3}, "structure": {"cell": {"a": 3.55, "c": 17.478}, "sites": [["Ca", "1a", 0, 0, 0], ["Ca", "2g", 0, 0, 0.1957], ["Ca", "2g", 0, 0, 0.392], ["Pd", "2h", 0.5, 0.5, 0.0986], ["Pd", "2h", 0.5, 0.5, 0.2943], ["Zn", "1d", 0.5, 0.5, 0.5]], "relaxed_in": "r²SCAN", "starting_structure": "a calculated one from the Alexandria database"}, "ground_state": {"method": "r²SCAN", "program": "dft", "energy_above_hull_meV_per_atom": 80, "magnetic_order": "none"}, "notes_on_the_results": {"notes": ["The plasma frequency is 4.77 eV in the ab plane and 3.92 along c, with a root mean square of 4.50. On their own k-mesh, these sums have 0.25 states per eV and atom at the Fermi level.", "The resistivity times λ is 19.2 × 10⁻¹⁶ Ω m² in the ab plane and 29.3 along c, with a harmonic mean of 21.7."]}, "run_times": {"this_property": ["r²SCAN single point with band energies (10 atoms, 256 k-points, bands at 45 k-points): 21 s on 4 vCPUs (AMD EPYC).", "r²SCAN single point with band energies, 9 runs (10 atoms, 256 k-points): from 10 s (bands at 112 k-points) to 21 s (bands at 800 k-points) on 16 vCPUs (AMD EPYC), summing to 2.2 min.", "BoltzTraP2, band interpolation and Boltzmann transport, 5 runs (10 atoms): from 11 s (7 bands, 45 irreducible k-points) to 27 s (8 bands, 1,600 irreducible k-points) on 4 vCPUs, summing to 81 s.", "Together these used 42 vCPU-minutes."]}}